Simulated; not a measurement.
{"formula": "Y6Ge2BiSe3", "space_group": "C2/m", "property": "orbital make-up of the electronic states", "method": {"name": "r²SCAN+rVV10, with Löwdin's projections of the states", "program": "our DFT code", "known_error": "In our tests on 61 crystals, our DFT code and VASP agreed within 0.05 eV on a centre and 1 point on a share nine times in ten, but another choice of orbitals often changes a share by 10 to 60% of itself, and typically moves a centre by 0.1 eV, or by 0.3 for an early metal's d and 0.7 for a metal's p."}, "notes": ["Our DFT code projects the states on free atoms' orbitals, made orthogonal by Löwdin's method, and our own script averages over energy, so counts and shares are approximate.", "A shell's centre is the mean energy of the middle 80% of its filled states, over all its element's atoms, and its marks are the means around their 10% and 90% points. Its count includes its share of the bonds, so a formally empty shell has one too.", "Energies are from the Fermi level, and states are counted down to −17 eV. A shell may have gaps between its marks, so its centre is a mean and needn't be a level. Weight in a distant band can pull a mark far out, and the centre too.", "Densities of states are of both spins, and are converged to about 5%, except beside narrow peaks and in dips. Those at the Fermi level are averaged over about 0.1 eV, so beside a steep edge they take in its tail.", "The rest of the states lies in shells that aren't named, such as most elements' outer s, or in no orbital, as between the atoms. Most metals' empty p shells aren't projected on, so their neighbours' counts and shares take in part of that weight.", "The d shell of Y is wide enough to take in part of the neighbours' states, so its weight in the filled states and at the Fermi level can be too high.", "These states are calculated without spin–orbit coupling, which would split Bi 6p and Se 4p."], "structure": {"cell": {"a": 18.166, "b": 4.168, "c": 8.364, "beta": 102.85}, "sites": [["Y", "4i", 0.1711, 0, 0.5761], ["Y", "4i", 0.1718, 0, 0.1014], ["Y", "4i", 0.4935, 0, 0.7362], ["Ge", "4i", 0.3328, 0, 0.6649], ["Bi", "2a", 0, 0, 0], ["Se", "2c", 0, 0, 0.5], ["Se", "4i", 0.3357, 0, 0.1663]], "relaxed_in": "r²SCAN+rVV10", "starting_structure": "a calculated one from the Alexandria database"}, "values": {"filled_shells": {"Y 4d": {"electrons_per_atom": 2.0, "centre_eV": null, "lower_mark_eV": null, "upper_mark_eV": -0.9}, "Ge 4s": {"electrons_per_atom": 1.4, "centre_eV": -8.24, "lower_mark_eV": -8.6, "upper_mark_eV": -7.2}, "Ge 4p": {"electrons_per_atom": 3.3, "centre_eV": -1.8, "lower_mark_eV": -3.2, "upper_mark_eV": -1.0}, "Bi 6s": {"electrons_per_atom": 1.5, "centre_eV": -11.33, "lower_mark_eV": -11.5, "upper_mark_eV": -10.7}, "Bi 6p": {"electrons_per_atom": 3.8, "centre_eV": -2.63, "lower_mark_eV": -4.2, "upper_mark_eV": -1.5}, "Se 4p": {"electrons_per_atom": 4.7, "centre_eV": -4.56, "lower_mark_eV": -5.4, "upper_mark_eV": -3.2}}, "states_at_the_fermi_level_per_eV_per_atom": 0.19, "mean_states_per_eV_per_atom_in_ranges_from_the_fermi_level": {"−1.5 to 0 eV": 0.32, "−0.3 to 0 eV": 0.16, "0 to 0.3 eV": 0.26, "0 to 1.5 eV": 0.4}, "shares_at_the_fermi_level_percent": {"Y 4d": 80, "Ge 4p": 7, "Se 4p": 5, "Bi 6p": 4, "the rest": 5}, "states_at_the_fermi_level_per_eV_per_atom_of_its_element": {"Y 4d": 0.3, "Ge 4s": 0.001, "Ge 4p": 0.076, "Bi 6s": 0.001, "Bi 6p": 0.083, "Se 4p": 0.038}}, "ground_state": {"method": "r²SCAN+rVV10", "program": "our DFT code", "energy_above_hull_meV_per_atom": 37, "magnetic_order": "none"}, "notes_on_the_results": {"notes": ["Part of Y 4d lies far down, among the s bands, which pull its lower mark down to −8.7 eV, and can pull its centre too, which comes out at −3.06 eV, so neither is given as a value.", "Within 1.5 eV of the Fermi level the density of states, per eV and atom and averaged over about 0.1 eV, is highest (0.81) at the lower end of that range. Within 1.5 eV of the Fermi level it is lowest (0.11) at −0.45 eV."]}, "run_times": {"this_property": ["Our DFT code, r²SCAN+rVV10 single point with density of states (12 atoms, 405 k-points, 2,048-point k-mesh for the density of states): 67 s on 16 vCPUs (AMD EPYC)."]}}